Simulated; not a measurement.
{"formula": "Na2BeB2O5", "space_group": "C2/c", "property": "point defect", "of": {"defect": "Na vacancy"}, "method": {"name": "HSE06 supercell at one k-point, with the atoms held where r²SCAN left them after a search in PBEsol, and corrected for its size", "program": "VASP 6.6.1, with our DFT code for the band gap and the permittivities, and pydefect 0.10.1 for the correction", "known_error": "This sort of defect wasn't checked systematically, but donors' levels deeper than 0.1 eV were 0.3 eV from measured ones on average, and anion vacancies' 0.5 eV; it binds localised holes less deeply than our study in r²SCAN, by up to 2 eV in the widest gaps."}, "notes": ["Charges from +1 to −1 were calculated, in a supercell of 80 atoms whose images lie 9.7 Å apart. There, at one mean-value k-point, away from Γ, VASP relaxed six defect structures with PBEsol, and then, with r²SCAN, the best at each charge that the defect held. A relaxation stops, often at its first step in the second functional, once it is predicted to gain under 4 meV more in the first or 8 meV in the second, and that gain is counted. One that runs out of steps may have up to 50 meV left. The size correction (after Kumagai and Oba) uses a static permittivity of 4.6 to 6.1 by axis.", "The remaining notes are on the crystal's structure and ground state.", "The gap in r²SCAN is typically 20 to 30% too narrow, by our tests."], "caution": "Some of these results are doubtful; see the notes after them.", "values": {"host_band_gap_eV": 6.76, "stable_charges": [0, -1], "further_charges_may_be_stable": true, "transition_levels": [{"charges": "0/-1", "above_valence_band_eV": 0.9, "below_conduction_band_eV": 5.86}]}, "structure": {"cell": {"a": 5.782, "b": 8.143, "c": 8.868, "beta": 100.28}, "sites": [["Na", "8f", 0.0148, 0.1948, 0.0749], ["Be", "4e", 0, 0.7904, 0.25], ["B", "8f", 0.1652, 0.4928, 0.6768], ["O", "4e", 0, 0.4267, 0.25], ["O", "8f", 0.1559, 0.3277, 0.6588], ["O", "8f", 0.1697, 0.0888, 0.8722]], "relaxed_in": "r²SCAN", "starting_structure": "a measured one from the Crystallography Open Database"}, "ground_state": {"method": "r²SCAN", "program": "our DFT code", "energy_above_hull_meV_per_atom": 0, "magnetic_order": "none"}, "notes_on_the_results": {"notes": ["VASP then ran HSE06 on two of the defect's structures and on the perfect cell, with the atoms held. Those are the states that were stable in r²SCAN or might become so, and the hybrid hasn't tested any other charge. The valence-band top is the perfect cell's highest level, moved by r²SCAN's step from its k-point to the true top, and the gap of 6.8 eV is HSE06's by our DFT code.", "As the Fermi level rises through the gap, the defect's charge goes from 0 to −1. (0/−1) lies 0.90 eV above the valence-band top and 5.86 eV below the conduction-band bottom. No positive state was found to be stable in the gap (but no starting structure put a second hole into the first one's distortion).", "Counting from the valence-band top, the study from r²SCAN's energies, in the same gap, has (0/−1) at 2.07 eV. That study's energy at a charge of 0 isn't plain r²SCAN's, whose self-interaction tends to spread a carrier. The trapped hole's energy is taken from its orbital, as calculated in the same structure without that carrier.", "At a charge of −1, its 7 nearest O (at first 2.31 to 2.76 Å away) move about 0.1 Å outwards, and its 2 nearest B (at first 2.80 Å away) move about 0.05 Å outwards. At a charge of 0, with one unpaired electron and 62% of the atoms' spin on one O, its 7 nearest O (at first 2.31 to 2.76 Å away) move about 0.1 Å outwards, and its 2 nearest B (at first 2.80 Å away) move about 0.1 Å outwards.", "With self-interaction taken out, the study in r²SCAN traps a hole 2.07 eV from the valence-band top, at a charge of 0. Methods can differ by half an eV or more on such a carrier, even on one structure.", "HSE06 often makes so wide a gap too narrow, by a few tenths of an eV or, in the widest, by over 2 eV, so levels may lie further from one edge or both than is given, and one just inside the true gap may be missed."]}, "run_times": {"this_property": ["Our DFT code, r²SCAN single point (20 atoms, 42 k-points): 16 s on 4 vCPUs (Intel Xeon).", "Our DFT code, HSE06 single point with band energies (20 atoms, 30 k-points, bands at 2 k-points): 78 s on 16 vCPUs (Intel Xeon).", "Our DFT code, r²SCAN single point with band energies (20 atoms, 108 k-points, bands at 4 k-points): 22 s on 4 vCPUs (Intel Xeon).", "Our DFT code, r²SCAN DFPT Γ-point phonons, permittivity and Born charges with their ground state (20 atoms, 42 k-points, further k-points of its own for the field's response): 41 s on 16 vCPUs (Intel Xeon).", "pydefect, finite-size charge corrections, 17 runs: 1 to 3 s each on 4 vCPUs (AMD EPYC), summing to 33 s.", "Its runs, timed or not, include those on the perfect crystal, and the semilocal search for the defect's structures."]}}